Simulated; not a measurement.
{"formula": "Y4Co3Ni", "space_group": "Pmm2", "property": "magnetic ground state among collinear orders", "method": {"name": "r²SCAN", "program": "dft", "known_error": "On metals of V to Ni other than oxides and halides in our tests, it told rightly whether a magnet has a net moment or is an antiferromagnet in 82 of 96, made strong magnets' net moments 14% too large on average, and gave moments to 13 of 22 that have no magnetic order. Its competing phases and elements may have used any of our builds. Put on one zero, their energies agreed within 0.13 meV per atom in nine of ten, but about one magnetic run in fifty ended in another state."}, "notes": ["The moments are spins alone, and a site's is that within a sphere whose radius is about 0.4 of its atom's shortest bond.", "A label such as Y1 counts that element's sites, in the structure's order.", "r²SCAN puts the magnetic metals Cr, Fe and Co too low in energy beside many of their compounds, so one that has been made can seem unstable, most of all where that element is among its competing phases.", "Plain r²SCAN's moments in the antiferromagnetic metals that we tested were about right where the measured ones are large, but 1 to 2 μB too high where those are about 2 μB or less. Plain r²SCAN also gives moments, small or large, to many metals that have no magnetic order."], "caution": "Some of these results are doubtful; see the notes after them.", "structure": {"cell": {"a": 3.862, "b": 4.035, "c": 10.63}, "sites": [["Y", "1a", 0, 0, 0], ["Y", "1b", 0, 0.5, 0.4969], ["Y", "1c", 0.5, 0, 0.2833], ["Y", "1d", 0.5, 0.5, 0.7828], ["Co", "1a", 0, 0, 0.6956], ["Co", "1b", 0, 0.5, 0.2022], ["Co", "1c", 0.5, 0, 0.5891], ["Ni", "1d", 0.5, 0.5, 0.0745]], "relaxed_in": "r²SCAN", "starting_structure": "a calculated one from the Alexandria database"}, "values": {"magnetic_order": "antiferromagnetic", "kind_of_order_is_decided_in_this_method": true, "net_moment_μB_per_formula_unit": 0.0, "site_moments_μB": {"Y1": [0.05, -0.05], "Y2": [0.06, -0.06], "Y3": [0.06, -0.06], "Co1": [1.5, -1.5], "Co2": [1.37, -1.37], "Co3": [1.48, -1.48], "Ni": [0.28, -0.28]}, "list_of_orders": [{"order": "the ground state's order (spins opposed in none of the Co1–Co3 pairs at 2.24 Å, all of the Co1–Co1 pairs at 3.95 Å, half of the Co2–Co3 pairs at 5.08 Å and half of the Co1–Co2 pairs at 5.88 Å)", "energy_meV_per_magnetic_atom": -25}, {"order": "spins opposed in none of the Co1–Co3 pairs at 2.24 Å, none of the Co1–Co1 pairs at 3.95 Å, all of the Co2–Co3 pairs at 5.08 Å and all of the Co1–Co2 pairs at 5.88 Å", "energy_meV_per_magnetic_atom": -23}, {"order": "spins opposed in none of the Co1–Co3 pairs at 2.24 Å, none of the Co1–Co1 pairs at 3.95 Å, all of the Co2–Co3 pairs at 5.08 Å and none of the Co1–Co2 pairs at 5.88 Å", "energy_meV_per_magnetic_atom": -14.7}, {"order": "parallel spins", "energy_meV_per_magnetic_atom": 0}]}, "ground_state": {"method": "r²SCAN", "program": "dft", "energy_above_hull_meV_per_atom": 39}, "notes_on_the_results": {"notes": ["By their coarse meshes of k-points, the list's energies can be several meV off.", "Spins are parallel out to 3.86 Å, and opposed in all of the Co1–Co1 pairs at 4.03 Å and in all of the Co2–Co2 pairs at 4.03 Å. The spins form (010) layers 2.0 Å apart, two up and two down.", "This is the lowest state found from 16 collinear starts. The list's distances and energies, per Co, are from rougher runs with fewer k-points, on the structure relaxed from parallel spins. With the two compared states relaxed and with the full k-points, this state lies 34 meV per Co below parallel spins. The list leaves out further states, from −13.2 up.", "In its magnetic order, a distortion shifts atoms by up to 0.02 Å, which is averaged out in the structure that is given."]}}